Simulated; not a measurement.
{"series": "dissociative adsorption, as the site changes (reaction: SbH₃(g) → SbH₂* + H*; crystal: Si; face: (001)-2×1; cover of the other sites: none; site's atoms: Si and Ge)", "what_changes": "the site", "about": "These values are gathered from the members' own records, and the series may have further members that aren't given here. A pair of members is compared in the methods that have both. The methods disagree on it if two put it in opposite orders, each by more than any stated margin, and it's otherwise too close to tell if one is within that margin. Signs are counted likewise. A percentage is null where the mean size is within the margin. Agreement between methods doesn't show that they're right.", "quantities": [{"quantity": "the adsorption energy, in eV", "methods_and_checks": ["Plane-wave PAW DFT on slabs in the DFT code, with no zero-point terms. A learned potential proposed the structures, r²SCAN+rVV10 converged them, and any other method is a single point on those. This sort of step missed our check against measurements. Against 3 measured activation energies of hydrides' and HCl's sticking on Si(001) and Ge(001), with zero-point terms added and the lowest of our mechanisms for each, r²SCAN+rVV10 was off by 0.33 eV on average (98% of their mean size), and too low in each. On the same structures the error was 0.26 eV (77%) in HSE06-D3(BJ), 0.21 eV (62%) in rev-vdW-DF2, 0.19 eV (57%) in RPBE. An apparent activation energy of sticking is only a rough measure of the saddle's energy from the gas. RPBE has no dispersion term, so can put a state that dispersion binds, as it does a large adsorbed molecule, far too high. The methods' agreement is therefore also counted without it."], "members": [{"member": "at neighbouring atoms of two dimers in one row (bare Si and bare Ge)", "note": "Its own record lists a doubt.", "r²SCAN+rVV10": -1.02, "HSE06-D3(BJ)": -1.24, "rev-vdW-DF2": -0.85, "RPBE": -0.4}, {"member": "at the two atoms of one dimer (bare Si and bare Ge)", "note": "Its own record lists a doubt. Its reaction energy is for the product in which SbH₂ goes to the Ge atom and H to the Si atom, and its other values are for a path on which SbH₂ goes to the Si atom and H to the Ge atom.", "r²SCAN+rVV10": -1.02, "HSE06-D3(BJ)": -1.24, "rev-vdW-DF2": -0.85, "RPBE": -0.41}], "agreement": {"margin": 0.03, "all methods but RPBE": {"on_each_member's_sign": {"agree": 2, "disagree": 0}, "on_each_pair's_order": {"agree": 0, "disagree": 0, "too_close_to_tell": 1}}, "all methods": {"on_each_member's_sign": {"agree": 2, "disagree": 0}, "on_each_pair's_order": {"agree": 0, "disagree": 0, "too_close_to_tell": 1}}, "HSE06-D3(BJ) against r²SCAN+rVV10": {"on_each_member's_sign": {"agree": 2, "disagree": 0}, "on_each_pair's_order": {"agree": 0, "disagree": 0, "too_close_to_tell": 1}, "mean_difference": -0.22, "mean_absolute_difference_as_percent_of_the_mean_size": 21.6, "mean_absolute_difference_in_changes_between_members_as_percent_of_their_mean_size": null}, "rev-vdW-DF2 against r²SCAN+rVV10": {"on_each_member's_sign": {"agree": 2, "disagree": 0}, "on_each_pair's_order": {"agree": 0, "disagree": 0, "too_close_to_tell": 1}, "mean_difference": 0.17, "mean_absolute_difference_as_percent_of_the_mean_size": 16.7, "mean_absolute_difference_in_changes_between_members_as_percent_of_their_mean_size": null}, "RPBE against r²SCAN+rVV10": {"on_each_member's_sign": {"agree": 2, "disagree": 0}, "on_each_pair's_order": {"agree": 0, "disagree": 0, "too_close_to_tell": 1}, "mean_difference": 0.615, "mean_absolute_difference_as_percent_of_the_mean_size": 60.3, "mean_absolute_difference_in_changes_between_members_as_percent_of_their_mean_size": null}}}, {"quantity": "the reaction energy, in eV", "methods_and_checks": ["Plane-wave PAW DFT on slabs in the DFT code, with no zero-point terms. A learned potential proposed the structures, r²SCAN+rVV10 converged them, and any other method is a single point on those. This sort of step missed our check against measurements. Against 3 measured activation energies of hydrides' and HCl's sticking on Si(001) and Ge(001), with zero-point terms added and the lowest of our mechanisms for each, r²SCAN+rVV10 was off by 0.33 eV on average (98% of their mean size), and too low in each. On the same structures the error was 0.26 eV (77%) in HSE06-D3(BJ), 0.21 eV (62%) in rev-vdW-DF2, 0.19 eV (57%) in RPBE. An apparent activation energy of sticking is only a rough measure of the saddle's energy from the gas. RPBE has no dispersion term, so can put a state that dispersion binds, as it does a large adsorbed molecule, far too high. The methods' agreement is therefore also counted without it."], "members": [{"member": "at neighbouring atoms of two dimers in one row (bare Si and bare Ge)", "note": "Its own record lists a doubt.", "r²SCAN+rVV10": -2.24, "HSE06-D3(BJ)": -2.3, "rev-vdW-DF2": -1.77, "RPBE": -1.32}, {"member": "at the two atoms of one dimer (bare Si and bare Ge)", "note": "Its own record lists a doubt. Its reaction energy is for the product in which SbH₂ goes to the Ge atom and H to the Si atom, and its other values are for a path on which SbH₂ goes to the Si atom and H to the Ge atom.", "r²SCAN+rVV10": -2.38, "HSE06-D3(BJ)": -2.48, "rev-vdW-DF2": -2.09, "RPBE": -1.64}], "agreement": {"margin": 0.03, "all methods but RPBE": {"on_each_member's_sign": {"agree": 2, "disagree": 0}, "on_each_pair's_order": {"agree": 1, "disagree": 0}}, "all methods": {"on_each_member's_sign": {"agree": 2, "disagree": 0}, "on_each_pair's_order": {"agree": 1, "disagree": 0}}, "HSE06-D3(BJ) against r²SCAN+rVV10": {"on_each_member's_sign": {"agree": 2, "disagree": 0}, "on_each_pair's_order": {"agree": 1, "disagree": 0}, "mean_difference": -0.08, "mean_absolute_difference_as_percent_of_the_mean_size": 3.5, "mean_absolute_difference_in_changes_between_members_as_percent_of_their_mean_size": 28.6}, "rev-vdW-DF2 against r²SCAN+rVV10": {"on_each_member's_sign": {"agree": 2, "disagree": 0}, "on_each_pair's_order": {"agree": 1, "disagree": 0}, "mean_difference": 0.38, "mean_absolute_difference_as_percent_of_the_mean_size": 16.5, "mean_absolute_difference_in_changes_between_members_as_percent_of_their_mean_size": 128.6}, "RPBE against r²SCAN+rVV10": {"on_each_member's_sign": {"agree": 2, "disagree": 0}, "on_each_pair's_order": {"agree": 1, "disagree": 0}, "mean_difference": 0.83, "mean_absolute_difference_as_percent_of_the_mean_size": 35.9, "mean_absolute_difference_in_changes_between_members_as_percent_of_their_mean_size": 128.6}}}]}